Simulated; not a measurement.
{"formula": "AgGaS2", "space_group": "Pmn2_1", "property": "relaxed structure and formation energy", "method": {"name": "r²SCAN", "program": "dft", "known_error": "On compounds other than oxides and halides in our tests, it missed measured formation enthalpies by 0.06 eV per atom and volumes by 1.6% on average. Its competing phases and elements may have used any of our builds. Put on one zero, their energies agreed within 0.13 meV per atom in nine of ten, but about one magnetic run in fifty ended in another state."}, "notes": ["A learned potential took the relaxation's first steps, and DFT finished it. No distortion of lower symmetry was looked for, except any that an order of spins or orbitals brings, so the crystal may be unstable against one.", "The hull is built from a list of measured and predicted phases of these elements, in the same method. Most of those were relaxed by a learned potential and then loosely by DFT, which in a few left the potential's cell as it was.", "In our tests the cohesive energies of 22 transition metals missed by 0.4 eV per atom on average, and a compound carries its elements' errors in proportion.", "A label such as S1 counts that element's sites, in the structure's order.", "The formation energy is relative to fcc Ag, α-Ga and orthorhombic S₈.", "r²SCAN puts Cu's and Ag's filled d levels too high, so such a compound's gap is typically 0.6 to 1.1 eV too narrow, and can close."], "caution": "Some of these results are doubtful; see the notes after them.", "values": {"formation_energy_eV_per_atom": -0.525, "energy_above_hull_meV_per_atom": 109, "cohesive_energy_eV_per_atom": 3.43, "band_gap_eV": 0.15, "gap_is_direct": false, "least_direct_gap_eV": 0.26, "density_g_per_cm3": 4.6, "volume_Å3_per_atom": 21.81, "magnetic_order": "none", "dimensions_of_bonding": 3, "is_polar": true, "nearest_neighbours_Å": {"Ga–S": 2.16, "Ag–S": 2.51}, "neighbours": {"Ag": "4 S (1 at 2.51, 2 at 2.52 and 1 at 2.59 Å) [AgS₄ tetrahedron, angles 100 to 116°]", "Ga": "4 S (1 at 2.16, 1 at 2.35 and 2 at 2.39 Å) [GaS₄ tetrahedron, uneven bonds, angles 107 to 114°]", "S1": "3 Ga (1 at 2.35 and 2 at 2.39 Å) and 1 Ag at 2.59 Å", "S2": "1 Ga at 2.16 Å and 3 Ag (1 at 2.51 and 2 at 2.52 Å)"}, "shortest_distances_of_other_pairs_Å": {"Ag–Ga": 3.82, "Ag–Ag": 3.85, "Ga–Ga": 3.85}, "lowest_mixture_of_other_formulas": [{"formula": "Ga2S3", "space_group": "Cc", "share_of_atoms": 0.556, "formation_energy_eV_per_atom": -0.813, "structure_is_from": "the Materials Project"}, {"formula": "Ag9GaS6", "space_group": "P1", "share_of_atoms": 0.444, "formation_energy_eV_per_atom": -0.252, "structure_is_by_analogy": true}], "energy_above_that_mixture_meV_per_atom": 38}, "measured": ["Measured on AgGaS2 (I-42d): band gap 2.73 eV.", "Measured on AgGaS2 (chalcopyrite, I-42d): band gap 2.73 eV (300 K).", "Measured on AgGaS2 (I-42d): band gap 2.64 eV (optical absorption edge).", "Measured on AgGaS2 (I-42d): band gap 2.7 eV (300 K, thermal gap).", "Measured on AgGaS2 (I-42d): band gap 2.7 eV.", "Measured on AgGaS2 (chalcopyrite, I-42d): density 4.72 g/cm³ (X-ray).", "Measured on AgGaS2 (I-42d): formation enthalpy -302.8 kJ/mol (298 K, EMF).", "Measured on GaAgS2 (I-42d): volume 21.30 Å³/atom (diffraction).", "Measured on GaAgS2 (I-42d): volume 21.15 Å³/atom (diffraction)."], "structure": {"cell": {"a": 3.853, "b": 8.062, "c": 5.617}, "sites": [["Ag", "2a", 0, 0.1358, 0], ["Ga", "2a", 0, 0.6283, 0.0201], ["S", "2a", 0, 0.3952, 0.2711], ["S", "2a", 0, 0.8617, 0.2102]], "relaxed_in": "r²SCAN", "before_relaxation": {"source": "a calculated one from the Alexandria database", "space_group": "Pmn2_1", "cell": {"a": 3.929, "b": 8.086, "c": 5.669}, "sites": [["Ag", "2a", 0, 0.1341, 0], ["Ga", "2a", 0, 0.6273, 0.0303], ["S", "2a", 0, 0.3922, 0.2804], ["S", "2a", 0, 0.863, 0.2212]]}}, "notes_on_the_results": {"notes": ["With a gap as narrow as this crystal's, r²SCAN can put the wrong valley lowest, as it does in Ge.", "Through its 4 S, Ag shares corners with 6 Ag (Ag–S–Ag 100 to 107°) and 6 Ga. Through its 4 S, Ga shares corners with 6 Ag and 6 Ga (Ga–S–Ga 108 to 115°).", "The crystal lies 109 meV per atom above another structure of this formula, one from the Materials Project in space group I-42d. That structure has a formation energy of −0.634 eV per atom and 21.5 Å³ per atom, and is listed with 8 atoms in its primitive cell. On its own mesh of k-points, that structure's gap is 1.6 eV in r²SCAN. The Materials Project or the COD lists a sample in that space group.", "No moments survive from a start with parallel spins.", "The band gap is indirect, from the zone-boundary point k = (0, 0.5, 0) to Γ. The least direct gap lies at Γ. Here k is in the reciprocal axes of the conventional cell."]}, "run_times": {"relaxation_and_ground_state": ["The learned potential PET-MAD, first guess at the structure, which DFT may not use (8 atoms): 10 s on 4 vCPUs (AMD EPYC).", "r²SCAN single point, 5 runs (8 atoms): from 7 s (105 k-points, light settings) to 16 s (256 k-points) on 4 vCPUs (AMD EPYC), summing to 60 s.", "r²SCAN relaxation (8 atoms, 108 k-points, 7 steps): 20 s on 4 vCPUs (AMD EPYC).", "r²SCAN single point with band energies (8 atoms, 120 k-points, bands at 151 k-points): 11 s on 16 vCPUs (AMD EPYC).", "r²SCAN single point with band energies, 2 runs (8 atoms, 120 k-points): 11 s (bands at 7 k-points) and 13 s (bands at 15 k-points) on 4 vCPUs (AMD EPYC).", "Together these used 11 vCPU-minutes."]}}